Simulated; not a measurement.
{"formula": "Fr2KGaCl6", "space_group": "Fm-3m", "property": "refractive index and optical absorption", "method": {"name": "r²SCAN+rVV10 by independent particles, moved to HSE06's gap, without excitons, local fields, phonons or spin–orbit coupling", "program": "dft", "known_error": "In our tests on 54 crystals with direct gaps over 1.2 eV, it missed the refractive index measured below the gap by 3% on average, while Abbe numbers were about a quarter too high, and absorption near the edge was often only half the measured."}, "notes": ["The onsets rest on HSE06's gap, which is too narrow in such halides, and leave out excitons, which lower a real edge and so take back part of that error. In our tests on five, that gap lay from 1.5 eV under the measured edge of absorption to 0.3 above it.", "The remaining notes are on the crystal's structure and ground state.", "Nearly all the compounds of Fr from which the hull is built are copies of like elements' compounds, so a missing competing phase is likelier than usual.", "The gap of a halide in r²SCAN+rVV10 is typically 25 to 35% too narrow, by our tests."], "structure": {"cell": {"a": 10.657}, "sites": [["Fr", "8c", 0.25, 0.25, 0.25], ["K", "4a", 0, 0, 0], ["Ga", "4b", 0.5, 0.5, 0.5], ["Cl", "24e", 0.2774, 0, 0]], "relaxed_in": "r²SCAN+rVV10", "starting_structure": "a guess, made by putting other elements into another crystal's structure, with its cell estimated from like compounds, by learned potentials and a fit to DFT's volumes"}, "values": {"refractive_index_at_long_wavelengths": 1.71, "electronic_permittivity": 2.94, "refractive_index_at_589_nm": 1.74, "abbe_number": 46, "onset_of_direct_absorption_at_1_per_μm_eV": 5.23, "onset_above_band_gap_eV": 0.34, "onset_of_direct_absorption_at_10_per_μm_eV": 5.89, "direct_absorption_at_589_nm_per_μm": 0, "efficiency_of_an_ideal_solar_cell_0.5_μm_thick_by_direct_absorption_percent": 0.0}, "ground_state": {"method": "r²SCAN+rVV10", "program": "dft", "energy_above_hull_meV_per_atom": 10, "magnetic_order": "none"}, "notes_on_the_results": {"notes": ["Every transition is moved up by 0.88 eV, which makes the least direct gap 4.89 eV, as in HSE06. That is also its band gap.", "The transition across r²SCAN+rVV10's least direct gap, at Γ, is forbidden or nearly so: its Kane energy 2|p|²/m is under 0.01 eV. The first transition at that point whose mean Kane energy is 1 eV or more lies 0.33 eV higher.", "Direct absorption that is under 1 per μm, but can still matter in a thick piece, begins at the least direct gap of 4.89 eV.", "Up to 12 eV, the mean ε₂, smoothed by 0.1 eV, has 5 peaks, of which the lowest in energy and the most prominent are 0.96 at 6.0 eV, 5.3 at 8.2 eV, 5.3 at 9.2 eV and 4.3 at 10.1 eV."]}, "run_times": {"this_property": ["HSE06 single point with band energies (10 atoms, 16 k-points, bands at 2 k-points): 9 s on 16 vCPUs (Intel Xeon).", "r²SCAN+rVV10 single point with independent-particle optics, 2 runs (10 atoms, 4×4×4 k-mesh): 28 s (1 k-point for the optics, 26 empty bands) and 2.4 min (54 empty bands, k·p interpolation between the k-points) on 4 vCPUs (Intel Xeon).", "Together these used 14 vCPU-minutes."]}}